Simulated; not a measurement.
{"formula": "BaCu2GeS4", "space_group": "P3_121", "property": "relaxed structure and ground state", "method": {"name": "r²SCAN+D3", "program": "dft", "in_general": "The crystal is relaxed with density functional theory in a plane-wave PAW code, using r²SCAN+D3, with spin. That is r²SCAN, a meta-GGA functional, with the D3(BJ) correction for dispersion forces. DFT starts from a learned potential's guess (PET-MAD or PET-OMat) where that lies near the starting structure, and from the starting structure too where the guess goes far. A few collinear magnetic orders are tried wherever a moment survives, and the relaxation keeps the starting symmetry unless such an order lowers it. All this is at 0 K, for perfectly ordered crystals, without zero-point energy, spin–orbit coupling or a Hubbard U. D3 adds an attraction between pairs of atoms, whose strength goes by their elements and their numbers of neighbours. It is used with Becke–Johnson damping and without its three-body term. D4 has one, but its pair terms differ too, since they depend on charges and have other fitted numbers. In the binding between layers, chains or molecules, that difference outweighed the triples in about half of 38 crystals that we compared. For some elements the pairs' strength can change abruptly with the number of neighbours, which put steps of up to 75 meV per atom in the energies of their measured crystals as we scaled the cells. Such steps turned up with Cr, Mn, Fe, Co, Ni, Ge, Mo, Tc, Ru, Pd, In, Sn, W, Re, Tl and Pb, though seldom with some of them."}, "notes": ["The dispersion term of r²SCAN+D3 can change abruptly with an atom's number of neighbours. As we scaled measured crystals' cells, this put steps of up to 5 meV per atom in the energies of some with Ge. We didn't check this crystal or its elements' references for such a step. One could make its cell and energy wrong."], "values": {"volume_Å3_per_atom": 21.23, "density_g_per_cm3": 4.55, "formation_energy_eV_per_atom": -0.969, "band_gap_eV": 1.54, "least_direct_gap_eV": 1.54, "magnetic_order": "none"}, "structure": {"cell": {"a": 6.19, "c": 15.357}, "sites": [["Ba", "3a", 0.4331, 0, "1/3"], ["Cu", "6c", 0.0685, 0.4201, 0.422], ["Ge", "3b", 0.2885, 0, "5/6"], ["S", "6c", 0.0444, 0.5306, 0.0526], ["S", "6c", 0.0956, 0.764, 0.4978]], "relaxed_in": "r²SCAN+D3", "starting_structure": "a measured one from the Crystallography Open Database", "before_relaxation": {"space_group": "P3_1", "cell": {"a": 6.215, "c": 15.534}, "sites": [["Ba", "3a", 0, 0.4363, 0], ["Cu", "3a", 0.0746, 0.4109, 0.7561], ["Cu", "3a", 0.4083, 0.075, 0.9097], ["Ge", "3a", 0, 0.286, 0.4991], ["S", "3a", 0.0379, 0.5199, 0.3892], ["S", "3a", 0.0931, 0.7626, 0.8316], ["S", "3a", 0.3298, 0.2375, 0.5051], ["S", "3a", 0.5166, 0.037, 0.2816]]}}, "measured": ["Measured at an unlisted temperature, in space group P3_1: a = 6.215 Å and c = 15.534 Å (Zeitschrift für Naturforschung B 34, 386, 1979; COD 7221250). The relaxed volume is 1.9% smaller. The relaxed crystal is more symmetric than the measured one: its cell's shape differs by strains of up to 0.5%, and its atoms are displaced by up to 0.11 Å."], "notes_on_the_results": {"notes": ["Relaxed BaCu₂GeS₄: space group P3_121, 24 atoms in the primitive cell, 21.23 Å³ per atom, 4.55 g/cm³", "The crystal began in space group P3_1 with 24 atoms in the primitive cell, and ended within 0.03 Å of this higher symmetry.", "Neighbours: Ba has 8 S at 3.13 to 3.23 Å. Cu has 4 S at 2.31 to 2.38 Å [CuS₄, with angles of 96 to 131°]. Ge has 4 S at 2.23 Å [GeS₄ tetrahedron, angles 105 to 116°]. S1 has 1 Ge at 2.23 Å, 2 Cu at 2.32 and 2.38 Å and 2 Ba at 3.18 and 3.23 Å. S2 has 1 Ge at 2.23 Å, 2 Cu at 2.31 and 2.36 Å and 2 Ba at 3.13 and 3.17 Å. The shortest Ba–Cu distance is 3.43 Å, Cu–Ge 3.65 Å and Ba–Ge 3.97 Å.", "DFT ends in this structure both from the starting structure and from a learned potential's guess.", "Formation energy: −0.969 eV per atom, from bcc Ba (space group Im-3m), fcc Cu (space group Fm-3m), Ge (space group Fd-3m) and orthorhombic S₈ (space group Fddd).", "Magnetism: no moments survive from a start with parallel spins.", "Band gap (r²SCAN+D3): 1.54 eV, direct, at Γ."], "on_the_method": {"caveats": ["It was published in P3₁, but has P3₁21 within 0.1 Å."]}}, "run_times": {"this_calculation": ["The learned potential PET-MAD, first guess at the structure, which DFT may not use (24 atoms): 11 s on 4 vCPUs (Intel Xeon).", "r²SCAN+D3 single point, 2 runs (24 atoms, 32 k-points, spin-polarised): 10 to 12 s each on 16 vCPUs (AMD EPYC).", "r²SCAN+D3 relaxation, 3 runs (24 atoms): from 6 s (12 k-points, 4 steps) to 14 s (32 k-points, 7 steps) on 16 vCPUs (AMD EPYC), summing to 31 s.", "r²SCAN+D3 single point with band energies, 2 runs (24 atoms, 32 k-points): 8 s (bands at 9 k-points) and 49 s (bands at 53 k-points) on 16 vCPUs.", "r²SCAN+D3 single point with band energies (24 atoms, 32 k-points, bands at 4 k-points): 24 s on 4 vCPUs (AMD EPYC).", "s-dftd3, D3 dispersion energies at several volumes (24 atoms): 1 s on 4 vCPUs (AMD EPYC).", "Together these used 32 vCPU-minutes."]}}